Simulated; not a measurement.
{"material": "Ni₂P on Ge(111)", "family": "metallic compounds on silicon and germanium", "design": {"semiconductor": "Ge", "face": "(111)", "contact": "Ni2P"}, "name": "Ni₂P on Ge(111)", "semiconductor": "Ge", "semiconductor_face": "(111)", "contact": "Ni2P", "contact_structure": "relaxed from COD 1537576", "contact_space_group": "P-62m", "spin": "none, so any magnetic order is left out", "terminating_element": null, "segregated_element": null, "method": "Periodic cells of alternating semiconductor and contact, each with two interfaces and its own orientation of the contact, which takes the strain. The learned potential PET-MAD chose each cell's endings and arrangement. Our DFT code then relaxed all but the semiconductor's middle in r²SCAN (PAW, 480 eV). A barrier joins r²SCAN's Fermi level to the bulk's HSE06 band edges through the electrostatic potential in that middle, with spin–orbit coupling in the valence edge. It and the interface energy are means of the cell's two interfaces. The interface energy is against the bulk semiconductor and the strained contact, whose strain energy is the learned potential's, at the chemical potentials given, which are in the middle of any range that is left free, and against the pure element for any added atoms. That with no reservoir has each cell at the potentials that favour it least, of those that the two crystals allow. A relaxation has settled once its forces are under 0.12 eV/Å and the next step promises under 0.03 eV, or once they are under 0.35 eV/Å and two steps have gained under 0.03 eV.", "check_against_measurements": {"summary": "This method failed its comparison with measurements on such contacts. Against published barriers of 12 compound contacts on Si and Ge, half of them sputtered nitrides and most with one reading, it was 0.30 eV off (root mean square). The difference between two contacts was 0.36 eV off, which is worse than the 0.26 eV of predicting none, and had the right sign in only 7 of 18 pairs that differ by 0.2 eV or more. Three of the nitrides, including the worst miss, had an amorphous layer at the interface, which the calculation lacks, but it fails without them too. SiGe and interface energies are unchecked. So these values are this method's, and aren't known to be a real contact's.", "properties": {}}, "known_limit": "In the comparison with measurements, six of the seven contacts on Ge whose electron barriers were calculated under 0.35 eV measure 0.49 to 0.60 eV. So a low calculated electron barrier on Ge, or a high one for holes, is probably not a real contact's.", "notes": ["every interface is clean and at 0 K; the search lets the outer 3 to 4 Å of each crystal mix, which for a reactive metal can take up most or all of the contact, as that may be only 11 Å thick", "the search is short and can miss the lowest arrangement, and the barriers have no image lowering or band bending", "the k-mesh is shifted to leave out the zone's centre, so states at a band's very edge aren't sampled; a negative barrier means that the Fermi level lies in the band, and its size is rough", "VASP supplied the band edges' small steps from the k-mesh to the true extrema, and the spin–orbit shift"], "caution": "Some of these results are doubtful; see the notes after them.", "electron_barrier_eV": 0.68, "hole_barrier_eV": -0.03, "hse06_band_gap_eV": 0.65, "interface_energy_J_per_m2": 0.73, "interface_energy_with_no_reservoir_J_per_m2": 0.81, "values_are": "means over the cells", "cells_without_a_result": 0, "barrier_standard_error_eV": 0.1, "barrier_standard_error_is": "from the 0.14 eV by which such a contact's cells usually scatter", "chemical_potentials_against_the_elements_eV": {"Ge": 0.0, "Ni": -0.37, "P": -0.74}, "cells": [{"contact_face": "(11-20)", "contact_strains_percent": [3.7, -0.3], "area_angstrom2": 69.7, "formula": "Ge76Ni52P24", "electron_barrier_eV": 0.71, "hole_barrier_eV": -0.06, "interface_energy_J_per_m2": 0.68, "k_mesh": [4, 4, 1], "largest_force_eV_per_angstrom": 0.035, "relaxation_settled": true, "thickest_mixed_layer_angstrom": 0.5, "contact_atoms": 76, "contact_atoms_over_3.6_angstrom_from_the_semiconductors": 51, "structure_from_the_learned_potential": {"lattice_angstrom": [[0.0, 6.951, 0.0], [-10.033, -3.476, 0.0], [0.619, -1.796, 37.376]], "species": ["Ni", "Ni", "Ni", "Ni", "Ni", "Ni", "Ni", "Ni", "Ni", "Ni", "P", "P", "P", "P", "P", "P", "Ni", "Ni", "Ni", "Ni", "Ni", "Ge", "Ge", "Ge", "Ge", "Ge", "Ge", "Ge", "Ge", "Ge", "Ge", "Ge", "Ge", "Ge", "Ge", "Ge", "Ge", "Ge", "Ge", "Ge", "Ge", "Ge", "Ge", "Ge", "Ge", "Ge", "Ge", "Ge", "Ge", "Ge", "Ge", "Ge", "Ge", "Ge", "Ge", "Ge", "Ge", "Ge", "Ge", "Ge", "Ge", "Ge", "Ge", "Ge", "Ge", "Ge", "Ge", "Ge", "Ge", "Ge", "Ge", "Ge", "Ge", "Ge", "Ge", "Ge", "Ge", "Ge", "Ge", "Ge", "Ge", "Ge", "Ge", "Ge", "Ge", "Ge", "Ge", "Ge", "Ge", "Ge", "Ge", "Ni", "Ge", "Ge", "Ge", "Ge", "Ge", "Ge", "Ni", "Ni", "Ni", "Ni", "Ni", "Ni", "Ni", "Ni", "Ni", "Ni", "P", "P", "P", "P", "P", "P", "Ni", "Ni", "Ni", "Ni", "Ni", "Ni", "Ni", "Ni", "Ni", "Ni", "Ni", "Ni", "P", "P", "P", "P", "P", "P", "Ni", "Ni", "Ni", "Ni", "Ni", "Ni", "Ni", "Ni", "Ni", "Ni", "Ni", "Ni", "P", "P", "P", "P", "P", "P", "Ni", "Ni"], "cartesian_positions_angstrom": [[-2.016, 5.832, -16.722], [-7.942, 2.355, -16.721], [-7.949, -1.122, -16.639], [-2.021, 2.357, -16.653], [0.036, 4.088, -16.232], [0.035, 0.634, -16.223], [-6.24, 0.643, -15.614], [-3.745, 4.114, -15.647], [-6.243, 4.076, -15.609], [-3.742, 0.603, -15.641], [-8.353, 0.558, -14.791], [-1.633, 4.037, -14.815], [-5.036, 2.36, -14.806], [-8.351, -2.77, -14.77], [-4.945, -1.116, -14.81], [-1.636, 0.697, -14.794], [0.011, 2.364, -14.312], [-7.343, 2.362, -14.199], [-2.655, 5.836, -14.214], [-2.905, 2.369, -14.129], [-7.074, -1.106, -14.116], [-10.028, -1.142, -11.961], [-2.027, 5.774, -11.97], [-7.995, 2.296, -11.963], [-6.094, -1.159, -11.944], [-3.923, 2.316, -11.956], [-10.029, 3.473, -11.159], [-4.04, -0.012, -11.143], [-5.977, 3.46, -11.146], [-8.055, 0.007, -11.04], [-1.966, 3.487, -11.046], [-10.028, 3.474, -8.671], [-5.998, 3.476, -8.652], [-4.021, 0.003, -8.651], [-8.027, 0.003, -8.589], [-1.997, 3.48, -8.593], [-2.003, 1.151, -7.797], [-8.019, -2.328, -7.797], [-6.014, 1.166, -7.785], [-4.01, 4.643, -7.785], [-10.029, 1.171, -7.777], [-8.027, -2.317, -5.325], [-4.013, 4.634, -5.325], [-6.02, 1.158, -5.325], [0.0, 4.634, -5.325], [-2.007, 1.158, -5.325], [-6.02, -1.158, -4.506], [-2.007, 5.793, -4.506], [-4.013, 2.317, -4.506], [-8.027, 2.317, -4.506], [0.0, 2.317, -4.506], [-6.02, -1.158, -2.048], [-2.007, 5.793, -2.048], [-4.013, 2.317, -2.048], [-8.027, 2.317, -2.048], [0.0, 2.317, -2.048], [-4.013, 0.0, -1.229], [0.0, 6.951, -1.229], [-2.007, 3.476, -1.229], [-6.02, 3.476, -1.229], [-8.027, 0.0, -1.229], [-4.013, 0.0, 1.229], [0.0, 6.951, 1.229], [-2.007, 3.476, 1.229], [-6.02, 3.476, 1.229], [-8.027, 0.0, 1.229], [-2.007, 1.158, 2.048], [-8.027, -2.317, 2.048], [0.0, 4.634, 2.048], [-4.013, 4.634, 2.048], [-6.02, 1.158, 2.048], [-2.007, 1.158, 4.506], [-8.027, -2.317, 4.506], [0.0, 4.634, 4.506], [-4.013, 4.634, 4.506], [-6.02, 1.158, 4.506], [0.0, 2.317, 5.325], [-6.02, -1.158, 5.325], [-8.027, 2.317, 5.325], [-2.007, 5.793, 5.325], [-4.013, 2.317, 5.325], [-7.981, 2.356, 7.889], [-4.003, 2.352, 7.723], [-2.057, 5.715, 7.82], [-6.009, -1.169, 7.789], [-10.027, -1.146, 7.776], [-4.043, 0.058, 8.548], [-10.119, 3.476, 8.593], [-7.991, -0.007, 8.642], [-2.007, 3.37, 8.751], [-5.888, 3.537, 8.782], [-2.302, 2.481, 10.91], [-4.232, 0.513, 10.956], [-4.426, 3.933, 10.946], [-10.767, -2.904, 10.955], [-8.064, 0.322, 11.119], [-8.221, 4.067, 11.425], [-10.597, 0.582, 11.274], [-6.16, 0.531, 12.466], [-2.45, 0.542, 12.543], [-4.324, 5.709, 12.492], [-4.314, 2.264, 12.538], [-6.21, 4.008, 12.674], [-2.428, 4.074, 12.767], [-8.072, 2.215, 13.045], [-8.073, -1.118, 13.105], [-10.588, 2.37, 12.999], [-10.6, -1.187, 13.083], [-9.405, 0.58, 13.908], [-9.293, 4.03, 13.883], [-6.024, 2.225, 13.902], [-6.003, -1.152, 13.908], [-2.632, 5.836, 13.946], [-2.624, 2.267, 13.953], [-4.346, 0.526, 14.497], [-4.336, 4.027, 14.536], [-7.38, 0.564, 15.009], [-7.384, 4.038, 15.093], [-1.266, 0.565, 15.004], [-1.245, 4.049, 15.175], [-9.339, 2.312, 15.378], [-9.338, -1.179, 15.386], [-5.635, -1.166, 16.032], [-5.635, 2.278, 16.025], [-3.028, 2.279, 16.068], [-3.026, 5.796, 16.065], [-0.978, 2.283, 16.772], [-0.978, 5.799, 16.771], [-7.68, -1.164, 16.768], [-7.678, 2.292, 16.766], [-4.346, 4.035, 16.785], [-4.349, 0.559, 16.799], [-9.381, 0.568, 17.375], [-9.391, 4.036, 17.357], [-6.373, 4.034, 17.86], [-6.363, 0.558, 17.906], [-2.38, 4.037, 17.968], [-2.398, 0.562, 18.0], [-4.374, 2.308, 18.271], [-4.37, 5.763, 18.272], [-10.654, -1.185, 18.899], [-10.655, 2.31, 18.9], [-8.085, 2.315, 18.896], [-8.086, -1.194, 18.896], [-6.047, 2.296, 19.647], [-6.046, -1.174, 19.644], [-2.681, 2.311, 19.627], [-2.68, 5.768, 19.632], [-9.376, 4.037, 19.662], [-9.373, 0.565, 19.688], [-4.476, 4.034, 20.236], [-4.376, 0.558, 20.232]]}, "structure_relaxed_in_r2scan": {"lattice_angstrom": [[0.0, 6.951, 0.0], [-10.033, -3.476, 0.0], [0.632, -1.783, 37.324]], "species": ["Ni", "Ni", "Ni", "Ni", "Ni", "Ni", "Ni", "Ni", "Ni", "Ni", "P", "P", "P", "P", "P", "P", "Ni", "Ni", "Ni", "Ni", "Ni", "Ge", "Ge", "Ge", "Ge", "Ge", "Ge", "Ge", "Ge", "Ge", "Ge", "Ge", "Ge", "Ge", "Ge", "Ge", "Ge", "Ge", "Ge", "Ge", "Ge", "Ge", "Ge", "Ge", "Ge", "Ge", "Ge", "Ge", "Ge", "Ge", "Ge", "Ge", "Ge", "Ge", "Ge", "Ge", "Ge", "Ge", "Ge", "Ge", "Ge", "Ge", "Ge", "Ge", "Ge", "Ge", "Ge", "Ge", "Ge", "Ge", "Ge", "Ge", "Ge", "Ge", "Ge", "Ge", "Ge", "Ge", "Ge", "Ge", "Ge", "Ge", "Ge", "Ge", "Ge", "Ge", "Ge", "Ge", "Ge", "Ge", "Ge", "Ni", "Ge", "Ge", "Ge", "Ge", "Ge", "Ge", "Ni", "Ni", "Ni", "Ni", "Ni", "Ni", "Ni", "Ni", "Ni", "Ni", "P", "P", "P", "P", "P", "P", "Ni", "Ni", "Ni", "Ni", "Ni", "Ni", "Ni", "Ni", "Ni", "Ni", "Ni", "Ni", "P", "P", "P", "P", "P", "P", "Ni", "Ni", "Ni", "Ni", "Ni", "Ni", "Ni", "Ni", "Ni", "Ni", "Ni", "Ni", "P", "P", "P", "P", "P", "P", "Ni", "Ni"], "cartesian_positions_angstrom": [[-2.012, 5.823, -16.666], [-7.972, 2.351, -16.667], [-7.976, -1.126, -16.604], [-2.037, 2.354, -16.62], [0.025, 4.061, -16.192], [0.016, 0.647, -16.178], [-6.238, 0.642, -15.574], [-3.771, 4.122, -15.595], [-6.238, 4.062, -15.579], [-3.771, 0.582, -15.593], [-8.352, 0.558, -14.766], [-1.651, 4.034, -14.788], [-5.042, 2.354, -14.748], [-8.35, -2.792, -14.76], [-4.968, -1.124, -14.735], [-1.656, 0.688, -14.762], [0.029, 2.363, -14.3], [-7.352, 2.354, -14.168], [-2.656, 5.827, -14.175], [-2.914, 2.361, -14.106], [-7.096, -1.121, -14.083], [-10.02, -1.141, -11.938], [-2.025, 5.787, -11.93], [-7.985, 2.31, -11.924], [-6.083, -1.149, -11.923], [-3.92, 2.325, -11.937], [-10.022, 3.468, -11.146], [-4.04, -0.002, -11.121], [-5.963, 3.469, -11.122], [-8.048, 0.015, -11.031], [-1.961, 3.491, -11.035], [-10.028, 3.491, -8.655], [-5.998, 3.482, -8.633], [-4.021, 0.008, -8.632], [-8.031, 0.019, -8.576], [-1.99, 3.496, -8.58], [-2.002, 1.159, -7.804], [-8.018, -2.318, -7.804], [-6.014, 1.167, -7.79], [-4.006, 4.644, -7.79], [-10.027, 1.185, -7.778], [-8.027, -2.317, -5.325], [-4.013, 4.634, -5.325], [-6.02, 1.158, -5.325], [0.0, 4.634, -5.325], [-2.007, 1.158, -5.325], [-6.02, -1.158, -4.506], [-2.007, 5.793, -4.506], [-4.013, 2.317, -4.506], [-8.027, 2.317, -4.506], [0.0, 2.317, -4.506], [-6.02, -1.158, -2.048], [-2.007, 5.793, -2.048], [-4.013, 2.317, -2.048], [-8.027, 2.317, -2.048], [0.0, 2.317, -2.048], [-4.013, 0.0, -1.229], [0.0, 6.951, -1.229], [-2.007, 3.476, -1.229], [-6.02, 3.476, -1.229], [-8.027, 0.0, -1.229], [-4.013, 0.0, 1.229], [0.0, 6.951, 1.229], [-2.007, 3.476, 1.229], [-6.02, 3.476, 1.229], [-8.027, 0.0, 1.229], [-2.007, 1.158, 2.048], [-8.027, -2.317, 2.048], [0.0, 4.634, 2.048], [-4.013, 4.634, 2.048], [-6.02, 1.158, 2.048], [-2.007, 1.158, 4.506], [-8.027, -2.317, 4.506], [0.0, 4.634, 4.506], [-4.013, 4.634, 4.506], [-6.02, 1.158, 4.506], [0.0, 2.317, 5.325], [-6.02, -1.158, 5.325], [-8.027, 2.317, 5.325], [-2.007, 5.793, 5.325], [-4.013, 2.317, 5.325], [-7.97, 2.361, 7.891], [-3.999, 2.338, 7.72], [-2.037, 5.708, 7.826], [-6.004, -1.159, 7.782], [-10.022, -1.145, 7.767], [-4.025, 0.044, 8.538], [-10.093, 3.475, 8.583], [-7.995, -0.01, 8.618], [-1.994, 3.359, 8.724], [-5.875, 3.536, 8.74], [-2.333, 2.459, 10.893], [-4.213, 0.493, 10.94], [-4.488, 3.9, 10.918], [-10.773, -2.862, 10.939], [-8.092, 0.342, 11.097], [-8.222, 4.041, 11.402], [-10.626, 0.542, 11.25], [-6.183, 0.515, 12.467], [-2.444, 0.53, 12.561], [-4.341, 5.689, 12.47], [-4.324, 2.241, 12.518], [-6.232, 4.01, 12.697], [-2.438, 4.065, 12.772], [-8.085, 2.205, 13.04], [-8.087, -1.122, 13.101], [-10.589, 2.348, 13.035], [-10.597, -1.2, 13.077], [-9.414, 0.565, 13.928], [-9.294, 4.02, 13.884], [-6.02, 2.224, 13.903], [-6.0, -1.152, 13.923], [-2.651, 5.824, 13.956], [-2.635, 2.267, 13.952], [-4.349, 0.532, 14.522], [-4.341, 4.034, 14.541], [-7.356, 0.556, 15.045], [-7.366, 4.041, 15.115], [-1.292, 0.562, 15.041], [-1.268, 4.053, 15.205], [-9.34, 2.308, 15.378], [-9.346, -1.189, 15.382], [-5.627, -1.16, 16.054], [-5.622, 2.272, 16.029], [-3.047, 2.273, 16.068], [-3.044, 5.814, 16.08], [-0.986, 2.28, 16.757], [-0.982, 5.8, 16.758], [-7.682, -1.167, 16.757], [-7.674, 2.299, 16.751], [-4.345, 4.035, 16.773], [-4.353, 0.564, 16.82], [-9.36, 0.564, 17.36], [-9.391, 4.044, 17.346], [-6.366, 4.029, 17.874], [-6.346, 0.56, 17.937], [-2.351, 4.043, 17.908], [-2.407, 0.574, 18.027], [-4.365, 2.332, 18.273], [-4.366, 5.747, 18.277], [-10.652, -1.168, 18.885], [-10.654, 2.304, 18.886], [-8.092, 2.307, 18.878], [-8.092, -1.177, 18.883], [-6.055, 2.311, 19.639], [-6.053, -1.172, 19.644], [-2.672, 2.327, 19.632], [-2.673, 5.76, 19.635], [-9.382, 4.041, 19.65], [-9.372, 0.571, 19.7], [-4.423, 4.043, 20.22], [-4.403, 0.569, 20.196]]}}, {"contact_face": "(10-10)", "contact_strains_percent": [3.7, 3.6], "area_angstrom2": 41.8, "formula": "Ge48Ni36P18", "electron_barrier_eV": 0.65, "hole_barrier_eV": 0.0, "interface_energy_J_per_m2": 0.78, "k_mesh": [4, 4, 1], "largest_force_eV_per_angstrom": 0.046, "relaxation_settled": true, "thickest_mixed_layer_angstrom": 0.0, "contact_atoms": 54, "contact_atoms_over_3.6_angstrom_from_the_semiconductors": 42, "structure_from_the_learned_potential": {"lattice_angstrom": [[0.0, 6.951, 0.0], [-6.02, -3.476, 0.0], [-2.023, -0.159, 40.956]], "species": ["Ni", "Ni", "Ni", "Ni", "Ni", "Ni", "P", "P", "Ni", "Ni", "P", "P", "Ni", "Ni", "Ge", "Ge", "Ge", "Ge", "Ge", "Ge", "Ge", "Ge", "Ge", "Ge", "Ge", "Ge", "Ge", "Ge", "Ge", "Ge", "Ge", "Ge", "Ge", "Ge", "Ge", "Ge", "Ge", "Ge", "Ge", "Ge", "Ge", "Ge", "Ge", "Ge", "Ge", "Ge", "Ge", "Ge", "Ge", "Ge", "Ge", "Ge", "Ge", "Ge", "Ge", "Ge", "Ge", "Ge", "Ge", "Ge", "Ge", "Ge", "Ni", "Ni", "P", "P", "Ni", "Ni", "P", "P", "Ni", "Ni", "Ni", "Ni", "Ni", "Ni", "P", "P", "Ni", "Ni", "Ni", "Ni", "P", "P", "Ni", "Ni", "Ni", "Ni", "P", "P", "Ni", "Ni", "Ni", "Ni", "P", "P", "Ni", "Ni", "Ni", "Ni", "P", "P"], "cartesian_positions_angstrom": [[-5.283, 1.808, -16.872], [-5.257, -1.634, -16.864], [-2.96, 1.804, -15.8], [-2.948, -1.662, -15.705], [-0.776, 0.099, -15.668], [-0.812, 3.542, -15.643], [-4.465, 3.585, -15.569], [-4.46, 0.095, -15.529], [-5.134, 1.88, -14.335], [-5.233, -1.618, -14.324], [-1.392, 1.809, -14.134], [-1.362, 5.323, -14.094], [-2.873, 3.489, -13.924], [-2.806, 0.107, -13.92], [-4.159, 2.316, -12.14], [-5.927, -1.261, -11.991], [-1.944, -1.086, -11.803], [-2.009, 3.421, -11.285], [-4.022, 0.054, -11.146], [-5.961, 3.49, -10.957], [-2.021, 3.46, -8.721], [-4.008, 0.01, -8.642], [-6.007, 3.475, -8.534], [-0.018, 4.607, -7.799], [-3.984, 4.642, -7.791], [-2.014, 1.175, -7.789], [-2.007, 1.158, -5.325], [-4.013, -2.317, -5.325], [0.0, 4.634, -5.325], [0.0, 2.317, -4.506], [-2.007, 5.793, -4.506], [-4.013, 2.317, -4.506], [0.0, 2.317, -2.048], [-2.007, -1.158, -2.048], [-4.013, 2.317, -2.048], [-4.013, 0.0, -1.229], [0.0, 6.951, -1.229], [-2.007, 3.476, -1.229], [-4.013, 0.0, 1.229], [0.0, 0.0, 1.229], [-2.007, 3.476, 1.229], [-2.007, 1.158, 2.048], [-4.013, 4.634, 2.048], [0.0, 4.634, 2.048], [-2.007, 1.158, 4.506], [-4.013, -2.317, 4.506], [0.0, 4.634, 4.506], [0.0, 2.317, 5.325], [-2.007, 5.793, 5.325], [-4.013, 2.317, 5.325], [-4.03, 2.301, 7.786], [-6.0, -1.164, 7.788], [-2.034, -1.131, 7.797], [-2.004, 3.476, 8.533], [-6.024, 3.468, 8.639], [-4.037, 0.016, 8.72], [-1.964, 3.459, 10.955], [-0.029, 6.898, 11.138], [-4.032, 0.056, 11.282], [-3.97, 4.562, 11.795], [-1.931, 1.259, 11.99], [-0.165, 4.638, 12.135], [-4.836, 3.376, 13.914], [-4.903, -0.005, 13.921], [-3.394, -1.84, 14.084], [-3.423, 1.677, 14.132], [-1.247, 1.624, 14.321], [-1.149, 5.083, 14.33], [-0.47, -0.087, 15.526], [-0.475, 3.376, 15.565], [-2.844, -0.061, 15.645], [-2.806, 3.38, 15.67], [-4.978, -1.805, 15.698], [-4.989, 1.68, 15.794], [-1.266, 1.641, 16.86], [-1.292, 5.151, 16.87], [-3.423, 1.658, 17.242], [-3.456, -1.816, 17.226], [-5.56, -0.078, 17.676], [-5.542, 3.409, 17.669], [-2.458, 3.398, 18.462], [-2.464, -0.08, 18.468], [-0.473, 1.658, 18.884], [-0.475, 5.146, 18.878], [-4.293, -1.813, 19.214], [-4.295, 1.662, 19.212], [-1.953, 1.663, 20.475], [-1.95, 5.139, 20.475], [-3.52, -0.075, 20.48], [-3.52, 3.401, 20.474], [-5.874, -0.075, 20.478], [-5.874, 3.396, 20.481], [-4.29, -1.813, 21.74], [-4.292, 1.664, 21.742], [-0.471, 1.666, 22.067], [-0.473, 5.13, 22.072], [-2.451, -0.075, 22.49], [-2.457, 3.403, 22.484], [-5.542, -0.084, 23.282], [-5.559, 3.402, 23.276], [-3.449, -1.812, 23.725], [-3.417, 1.666, 23.71]]}, "structure_relaxed_in_r2scan": {"lattice_angstrom": [[0.0, 6.951, 0.0], [-6.02, -3.476, 0.0], [-2.042, -0.156, 40.889]], "species": ["Ni", "Ni", "Ni", "Ni", "Ni", "Ni", "P", "P", "Ni", "Ni", "P", "P", "Ni", "Ni", "Ge", "Ge", "Ge", "Ge", "Ge", "Ge", "Ge", "Ge", "Ge", "Ge", "Ge", "Ge", "Ge", "Ge", "Ge", "Ge", "Ge", "Ge", "Ge", "Ge", "Ge", "Ge", "Ge", "Ge", "Ge", "Ge", "Ge", "Ge", "Ge", "Ge", "Ge", "Ge", "Ge", "Ge", "Ge", "Ge", "Ge", "Ge", "Ge", "Ge", "Ge", "Ge", "Ge", "Ge", "Ge", "Ge", "Ge", "Ge", "Ni", "Ni", "P", "P", "Ni", "Ni", "P", "P", "Ni", "Ni", "Ni", "Ni", "Ni", "Ni", "P", "P", "Ni", "Ni", "Ni", "Ni", "P", "P", "Ni", "Ni", "Ni", "Ni", "P", "P", "Ni", "Ni", "Ni", "Ni", "P", "P", "Ni", "Ni", "Ni", "Ni", "P", "P"], "cartesian_positions_angstrom": [[-5.268, 1.821, -16.835], [-5.248, -1.639, -16.836], [-2.963, 1.795, -15.773], [-2.954, -1.652, -15.697], [-0.776, 0.114, -15.672], [-0.819, 3.544, -15.663], [-4.468, 3.587, -15.543], [-4.458, 0.093, -15.508], [-5.131, 1.863, -14.318], [-5.248, -1.611, -14.309], [-1.395, 1.806, -14.106], [-1.349, 5.294, -14.08], [-2.876, 3.491, -13.938], [-2.762, 0.077, -13.924], [-4.17, 2.331, -12.129], [-5.947, -1.215, -11.973], [-1.968, -1.086, -11.789], [-2.024, 3.423, -11.224], [-4.022, 0.071, -11.112], [-5.977, 3.508, -10.967], [-2.027, 3.461, -8.681], [-4.019, 0.011, -8.614], [-6.023, 3.479, -8.538], [-0.015, 4.612, -7.796], [-3.992, 4.634, -7.792], [-2.015, 1.167, -7.785], [-2.007, 1.158, -5.325], [-4.013, -2.317, -5.325], [0.0, 4.634, -5.325], [0.0, 2.317, -4.506], [-2.007, 5.793, -4.506], [-4.013, 2.317, -4.506], [0.0, 2.317, -2.048], [-2.007, -1.158, -2.048], [-4.013, 2.317, -2.048], [-4.013, 0.0, -1.229], [0.0, 6.951, -1.229], [-2.007, 3.476, -1.229], [-4.013, 0.0, 1.229], [0.0, 0.0, 1.229], [-2.007, 3.476, 1.229], [-2.007, 1.158, 2.048], [-4.013, 4.634, 2.048], [0.0, 4.634, 2.048], [-2.007, 1.158, 4.506], [-4.013, -2.317, 4.506], [0.0, 4.634, 4.506], [0.0, 2.317, 5.325], [-2.007, 5.793, 5.325], [-4.013, 2.317, 5.325], [-4.029, 2.301, 7.783], [-6.01, -1.172, 7.797], [-2.034, -1.146, 7.8], [-2.005, 3.461, 8.545], [-6.018, 3.449, 8.624], [-4.029, 0.008, 8.681], [-1.973, 3.436, 10.977], [-0.022, 6.875, 11.126], [-4.04, 0.048, 11.223], [-3.966, 4.564, 11.792], [-1.928, 1.21, 11.994], [-0.148, 4.606, 12.138], [-4.798, 3.391, 13.937], [-4.902, -0.01, 13.965], [-3.375, -1.825, 14.083], [-3.433, 1.669, 14.135], [-1.269, 1.622, 14.333], [-1.13, 5.101, 14.325], [-0.474, -0.064, 15.528], [-0.483, 3.391, 15.565], [-2.862, -0.052, 15.681], [-2.809, 3.397, 15.678], [-4.987, -1.794, 15.707], [-4.995, 1.712, 15.798], [-1.267, 1.661, 16.859], [-1.288, 5.153, 16.854], [-3.421, 1.641, 17.239], [-3.445, -1.827, 17.219], [-5.523, -0.077, 17.662], [-5.543, 3.413, 17.678], [-2.424, 3.399, 18.465], [-2.417, -0.084, 18.476], [-0.473, 1.67, 18.878], [-0.477, 5.132, 18.869], [-4.29, -1.804, 19.201], [-4.294, 1.67, 19.204], [-1.972, 1.672, 20.455], [-1.968, 5.144, 20.458], [-3.536, -0.063, 20.458], [-3.54, 3.412, 20.457], [-5.881, -0.072, 20.47], [-5.881, 3.411, 20.451], [-4.291, -1.806, 21.711], [-4.295, 1.664, 21.712], [-0.474, 1.651, 22.035], [-0.477, 5.132, 22.042], [-2.413, -0.076, 22.445], [-2.435, 3.405, 22.447], [-5.547, -0.092, 23.242], [-5.535, 3.4, 23.242], [-3.444, -1.818, 23.694], [-3.427, 1.663, 23.677]]}}], "notes_on_the_results": {"notes": ["at hole barriers under 0.02 eV the Fermi level is inside r²SCAN's own valence band, whose holes may hold the barrier up", "the search could add or remove atoms at the chemical potentials given, as if from a reservoir, and the interface energy includes what that gained; had the two crystals been their only source, with pure elements left over, the same cells would give 0.81 J/m², or less if those elements reacted in turn"]}, "run_times": ["structure search with the learned potential PET-MAD, 2 runs (102 to 152 atoms): 633 to 877 s each on 16 vCPUs (AMD EPYC).", "r²SCAN relaxation in our DFT code, 2 runs (102 to 152 atoms): 114 to 150 s each on 16 vCPUs (AMD EPYC).", "r²SCAN single point in our DFT code (152 atoms): 2,179 s on 16 vCPUs (AMD EPYC).", "r²SCAN single point in our DFT code (102 atoms): 240 s on 16 vCPUs (Intel Xeon)."]}